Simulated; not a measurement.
{"formula": "Mg4GeSi", "space_group": "P4/mmm", "property": "lattice thermal conductivity", "of": {"temperature_K": 600}, "method": {"name": "the phonons' Boltzmann equation with three-phonon, four-phonon and isotope scattering, and wave-like tunnelling between branches, on forces from r²SCAN", "program": "The DFT code, phono3py 4.13 and FourPhonon 1.3, with our own scripts for the force constants", "known_error": "In our test of r²SCAN near 300 K on 44 crystals that are bonded in three dimensions, it lay typically 13% above single crystals' measured values and 50% above polycrystals', and one in ten was off by a factor of 2."}, "notes": ["Ge and Si are ordered here on sites with like surroundings, over which a real sample may mix them at random. The conductivity is the ordered model's. Scattering by disorder is left out, so the disordered alloy's may be several times lower, above all where it mixes unlike masses.", "The conductivity is a mean over directions, for the perfect lattice as it is at 0 K, whether or not that survives to this temperature.", "The force constants were fitted to the forces in 108 randomly displaced supercells, with Born charges found by perturbation theory with r²SCAN.", "The strongest bonds set the cubic forces' share, which says little of a loosely held atom.", "The carriers' medians are weighted by the heat that each mode carries, and that of the free path needn't be the product of the other two. These medians follow whichever modes still carry the heat, so more scattering can raise them.", "Branches are counted from the lowest at each wavevector.", "The phonons' mesh has 2,025 wavevectors, and a listed mode's share of the heat is that of all its equivalent wavevectors together. The modes nearest Γ also stand for the longer waves that the mesh misses, so their shares, and those of the lowest frequencies, depend on the mesh.", "Tunnelling between branches is in the conductivity, and is left out of the shares of the heat and of the medians.", "Wavevectors q are in the reciprocal axes of the conventional cell."], "caution": "The crystal's structure or ground state is in some doubt; see the notes after the results.", "structure": {"cell": {"a": 4.491, "c": 6.352}, "sites": [["Mg", "4i", 0, 0.5, 0.2507], ["Ge", "1a", 0, 0, 0], ["Si", "1d", 0.5, 0.5, 0.5]], "relaxed_in": "r²SCAN", "starting_structure": "a calculated one from the Open Quantum Materials Database"}, "values": {"conductivity_W_per_m_K": 3.8, "conductivity_by_axis_W_per_m_K": {"a": 3.9, "b": 3.9, "c": 3.6}, "isotopically_pure_conductivity_W_per_m_K": 3.9, "conductivity_in_100_nm_grains_W_per_m_K": 3.1, "conductivity_by_axis_within_one_100_nm_grain_W_per_m_K": {"a": 3.2, "b": 3.2, "c": 2.9}, "frequency_below_which_heat_is_carried_in_100_nm_grains_cm-1": {"50%": 110, "90%": 228}, "percent_of_heat_by_the_lowest_three_branches_in_100_nm_grains": 59, "lattice_thermal_diffusivity_mm2_per_s": 2.0, "isochoric_heat_capacity_MJ_per_m3_K": 1.89, "heat_carriers": {"median_free_path_nm": 9.5, "median_speed_km_per_s": 3.2, "median_lifetime_ps": 2.9, "percent_of_heat_capacity_that_carries_half_the_heat": 2.0}, "frequency_below_which_heat_is_carried_cm-1": {"50%": 90, "90%": 219}, "percent_of_heat_by_frequency_cm-1": {"0 to 25": 6, "25 to 50": 18, "50 to 75": 17, "75 to 100": 14, "100 to 125": 10, "125 to 150": 6, "150 to 175": 5, "175 to 200": 9, "200 to 225": 7, "225 to 250": 4, "over 250": 5}, "percent_of_heat_by_branch": {"1": 17, "2": 26, "3": 24, "4": 2, "5": 6, "6": 2, "7 to 18": 23}, "modes_that_carry_the_most_heat": [{"branch": 2, "at": "q = (1/15, 0, 0)", "equivalent_wavevectors": 4, "frequency_cm-1": 22, "speed_km_per_s": 4.4, "lifetime_ps": 62, "percent_of_heat": 3.6}, {"branch": 3, "at": "q = (1/15, 0, 0)", "equivalent_wavevectors": 4, "frequency_cm-1": 34, "speed_km_per_s": 6.7, "lifetime_ps": 21, "percent_of_heat": 2.8}, {"branch": 3, "at": "q = (1/15, 0, 1/9)", "equivalent_wavevectors": 8, "frequency_cm-1": 52, "speed_km_per_s": 6.6, "lifetime_ps": 9.4, "percent_of_heat": 2.5}, {"branch": 3, "at": "q = (1/15, 1/15, 0)", "equivalent_wavevectors": 4, "frequency_cm-1": 48, "speed_km_per_s": 6.6, "lifetime_ps": 18, "percent_of_heat": 2.2}, {"branch": 3, "at": "q = (0, 0, 1/9)", "equivalent_wavevectors": 2, "frequency_cm-1": 40, "speed_km_per_s": 6.7, "lifetime_ps": 25, "percent_of_heat": 2.2}, {"branch": 2, "at": "q = (1/15, 0, 1/9)", "equivalent_wavevectors": 8, "frequency_cm-1": 33, "speed_km_per_s": 4.2, "lifetime_ps": 20, "percent_of_heat": 2.0}, {"branch": 2, "at": "q = (1/15, 1/15, 1/9)", "equivalent_wavevectors": 8, "frequency_cm-1": 39, "speed_km_per_s": 4.1, "lifetime_ps": 19, "percent_of_heat": 1.7}, {"branch": 3, "at": "q = (1/15, 1/15, 1/9)", "equivalent_wavevectors": 8, "frequency_cm-1": 61, "speed_km_per_s": 6.3, "lifetime_ps": 7.2, "percent_of_heat": 1.5}], "heat_capacity_weighted_anharmonic_linewidth_percent_of_frequency": 2.9, "cubic_forces_at_classical_thermal_displacements_percent_of_harmonic": 27, "four_phonon_percent_of_heat_carrying_phonons_scattering": 13, "tunnelling_percent_of_conductivity": 7}, "ground_state": {"method": "r²SCAN", "program": "dft", "energy_above_hull_meV_per_atom": 0, "magnetic_order": "none"}, "notes_on_the_results": {"notes": ["The conductivity would be 16% higher without four-phonon scattering, and 1% lower in the relaxation-time approximation.", "Our own correction for the longest sound waves, which phono3py's mesh samples poorly, gives 9% of the conductivity.", "The grains' walls are taken to scatter every phonon. The conductivity in grains includes 0.27 W/(m K) of tunnelling, which was calculated again with the walls' scattering added to the modes' widths. The values by axis within one grain include tunnelling.", "Tunnelling isn't calculated again for the mean values without four-phonon scattering and with one isotope of each element, but is held at 0.27 W/(m K).", "By the fitted force constants, the lowest optical mode at Γ is 153 cm⁻¹, moving the atoms mostly perpendicular to c, with 45% of its kinetic energy on Ge, 31% on Mg and 23% on Si; and the lowest mode of the waves that double the cell, at Z, is 85 cm⁻¹, moving the atoms mostly perpendicular to c, with 59% of its kinetic energy on Ge and 41% on Mg. A mode can be low because its atoms are heavy, so these shares needn't show which atom is held most loosely.", "A separate calculation of its harmonic spectrum, by frozen waves, found no imaginary mode at its own wavevectors.", "The remaining notes are on the crystal's structure and ground state.", "In r²SCAN, a gap as narrow as this crystal's is often half the real one, or less."]}, "run_times": {"this_property": ["Drawing of randomly displaced supercells: 1 s on 4 vCPUs (Intel Xeon).", "r²SCAN single point, 112 runs: from 7 s (18 atoms, 48 k-points) to 32 s (30 atoms, 80 k-points) on 16 vCPUs (AMD EPYC), summing to 28 min.", "r²SCAN DFPT permittivity and Born charges with their ground state (6 atoms, 294 k-points, further k-points of its own for the field's response): 34 s on 16 vCPUs (AMD EPYC).", "phono3py and FourPhonon, phonon Boltzmann transport with three-phonon scattering and randomly sampled four-phonon processes, after a fit of force constants to given forces (6 atoms, 2,025 three-phonon q-points): 3.7 min on 16 vCPUs (Intel Xeon).", "Together these used 8.7 vCPU-hours."]}}